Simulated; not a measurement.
{"formula": "AgCr(SO4)2", "space_group": "C2/m", "property": "band gap and magnetic moments under pressure", "method": {"name": "r²SCAN+U (U = 1 eV on Cr), from cells of slightly less and more volume with the shape and atoms relaxed, at 0 K", "program": "dft", "known_error": "In our tests of r²SCAN on nine mostly stiff crystals without moments, the gap's dE/d ln V was on average 1.0 eV from the measured one and its dE/dP 7 meV per GPa, though a soft crystal's error per GPa can be many times that, and those tests say nothing of a magnet's slopes."}, "notes": ["The remaining notes are on the crystal's structure and ground state.", "In our tests on oxides, the gap in r²SCAN with a U missed measured ones by 0.5 eV on average, and was about as often too wide as too narrow.", "r²SCAN+U can choose the wrong magnetic order, or give one to a crystal that really has none."], "caution": "Some of these results are doubtful; see the notes after them.", "values": {"gap_slope_with_pressure_meV_per_GPa": 15.5, "gap_slope_with_log_volume_eV": -0.58, "least_direct_gap_slope_with_log_volume_eV": -0.37, "log_moment_slope_with_log_volume": 0.01, "hydrostatic_bulk_modulus_GPa": 37.2}, "structure": {"cell": {"a": 7.998, "b": 5.16, "c": 7.249, "beta": 91.18}, "sites": [["Ag", "2a", 0, 0, 0], ["Cr", "2c", 0, 0, 0.5], ["S", "4i", 0.3597, 0, 0.7135], ["O", "4i", 0.2401, 0, 0.5556], ["O", "4i", 0.2852, 0, 0.893], ["O", "8j", 0.0305, 0.2657, 0.3044]], "relaxed_in": "r²SCAN+U (U = 1 eV on Cr)", "starting_structure": "a calculated one from the Materials Project"}, "ground_state": {"method": "r²SCAN+U", "program": "dft", "energy_above_hull_meV_per_atom": 0, "band_gap_eV": 2.65, "magnetic_order": "antiferromagnetic"}, "notes_on_the_results": {"notes": ["With 2% less and more volume (steps of 0.02 in ln V), and the shape and atoms relaxed, in the same magnetic order, the pressure changes by +0.84 and −0.65 GPa, which is a bulk modulus of 37.2 GPa. Each 1% of volume changes a by 0.33%, b by 0.04% and c by 0.61%, and the angles too.", "The r²SCAN+U gap changes by +11 meV when squeezed and by −12 meV when stretched, so dE/d ln V is −0.58 eV and dE/dP is 15.5 meV per GPa.", "The least direct gap changes by +10 meV when squeezed and by −5 meV when stretched, so its dE/d ln V is −0.37 eV and its dE/dP is 9.9 meV per GPa. The two sides differ, so that slope is rough.", "The integral of the spin density's size, which is 0.26 μB per atom, changes by −0.03% when squeezed and by +0.01% when stretched, so d ln m/d ln V is 0.01.", "A slope of under 1 eV in the volume is within the method's error, so even its sign is unsure."]}, "run_times": {"this_property": ["r²SCAN+U relaxation in a fixed cell, 11 runs (24 atoms, 144 k-points, spin-polarised): from 41 s (4 steps) to 91 s (7 steps) on 16 vCPUs (AMD EPYC), summing to 13 min.", "r²SCAN+U single point with band energies, 3 runs (24 atoms, 144 k-points, spin-polarised): from 29 s (bands at 69 k-points) to 39 s (bands at 84 k-points) on 16 vCPUs (AMD EPYC), summing to 98 s.", "Together these used 3.8 vCPU-hours."]}}